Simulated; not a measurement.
{"formula": "HfMnPt6", "space_group": "P4/mmm", "property": "electric field gradients and quadrupole couplings", "method": {"name": "r²SCAN", "program": "dft", "known_error": "These runs use the DFT code's usual PAW data, as the ground state did."}, "notes": ["The gradients are for atoms at rest. Vzz is the tensor's principal value of largest size. A coupling is the size of eQVzz/h, for the isotope's tabulated quadrupole moment Q (Stone, IAEA, INDC(NDS)-0833, 2021). A site's number counts its element's sites in the structure's order.", "Spin–orbit coupling is left out, which can move the gradients at and beside Hf and Pt. In our tests it moved some heavy elements' by next to nothing, and Bi's in Bi₂Se₃ by over half.", "The gradients are those of the magnetic state, whose order, uneven filling of the orbitals or slight distortion can give a site a gradient or an asymmetry that the structure's symmetry forbids. Where it makes a site's atoms differ, the largest is given. An NQR line leaves out the hyperfine field of that order, which would split it.", "The remaining notes are on the crystal's structure and ground state.", "r²SCAN can give a metal moments that are too large, or that the real one lacks, and can choose the wrong order."], "caution": "Some of these results are doubtful; see the notes after them.", "values": {"sites": {"Hf": {"Vzz_1e21_V_per_m2": -2.03, "asymmetry": 0.0, "isotope": "177Hf", "quadrupole_coupling_size_MHz": 165, "highest_NQR_line_MHz": 35.4}, "Mn": {"Vzz_1e21_V_per_m2": 0.49, "asymmetry": 0.0, "isotope": "55Mn", "quadrupole_coupling_size_MHz": 3.92, "highest_NQR_line_MHz": 1.18}, "Pt1": {"Vzz_1e21_V_per_m2": -9.76, "asymmetry": 0.0, "Vzz_axis": "along c"}, "Pt2": {"Vzz_1e21_V_per_m2": -1.35, "asymmetry": 0.0, "Vzz_axis": "along c"}, "Pt3": {"Vzz_1e21_V_per_m2": -4.5, "asymmetry": 0.31, "Vzz_axis": "at right angles to c"}}}, "structure": {"cell": {"a": 3.968, "c": 7.897}, "sites": [["Hf", "1a", 0, 0, 0], ["Mn", "1b", 0, 0, 0.5], ["Pt", "1c", 0.5, 0.5, 0], ["Pt", "1d", 0.5, 0.5, 0.5], ["Pt", "4i", 0, 0.5, 0.2526]], "relaxed_in": "r²SCAN", "starting_structure": "a calculated one from the Alexandria database"}, "ground_state": {"method": "r²SCAN", "program": "dft", "energy_above_hull_meV_per_atom": 0, "magnetic_order": "ferromagnetic"}, "notes_on_the_results": {"notes": ["By Löwdin's projections in the DFT code, Pt1's d orbitals hold 8.95 electrons, and dxy + dx²−y² − (dxz + dyz)/2 − dz² is +0.01, with z along the axis of Vzz; Pt2's d orbitals hold 9.02 electrons, and dxy + dx²−y² − (dxz + dyz)/2 − dz² is +0.10, with z along the axis of Vzz; Pt3's d orbitals hold 8.99 electrons, and dxy + dx²−y² − (dxz + dyz)/2 − dz² is +0.06, with z along the axis of Vzz. These counts move charge from anions to cations, so they compare only between sites with like neighbours, and to about 0.03 electron. A positive imbalance makes Vzz more positive, but uneven p orbitals, which aren't counted, often outweigh it.", "The gradient at Pt1, Pt2 and Pt3 is what is left of large parts that cancel.", "At Hf and Mn, a coarser mesh of k-points may change the gradient by up to a quarter, or by 0.04 × 10²¹ V/m² where it is small.", "We haven't compared a gradient at Pt1, Pt2 and Pt3 with measurement, so the known error doesn't cover it."]}, "run_times": {"this_property": ["r²SCAN single point with electric field gradients (8 atoms, 3,150 k-points, spin-polarised): 54 s on 16 vCPUs (Intel Xeon).", "r²SCAN single point with electric field gradients on a coarser k-mesh as a check (8 atoms, 1,536 k-points, spin-polarised): 99 s on 4 vCPUs (Intel Xeon).", "r²SCAN single point (8 atoms, 784 k-points, spin-polarised): 76 s on 4 vCPUs (AMD EPYC).", "Together these used 26 vCPU-minutes."]}}